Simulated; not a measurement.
{"formula": "Sc4MgPdCu2", "space_group": "R-3m", "property": "optical response and colour of a metal", "method": {"name": "r²SCAN", "program": "dft", "known_error": "In our tests on 21 metals, its reflectance near 633 nm missed the measured one by 4 percentage points in the median, but by 19 to 28 in copper, TiN and AuAl₂, and in an earlier test by 38 in VN."}, "notes": ["The spectrum is that of independent particles, without local fields or spin–orbit coupling. The free electrons' damping isn't calculated, but taken as 0.1 eV. The transitions between bands are smeared by 0.1 eV, and their lifetimes, which would smooth peaks and dips, are left out.", "A reflectance is a flat surface's at normal incidence, and the colour is that of its mirror reflection in daylight. They and ε are means over polarisations. The film is free-standing and has that mean ε, and the sunlight is AM1.5G. The sphere is far smaller than the wavelength, and a value for a range is a mean over photon energy.", "r²SCAN puts the filled d bands of Cu too high, so any transitions from them begin too low, in a true metal by some tenths of an eV.", "The lowest plasmon is taken as the first energy at which ε₁ rises through zero with an ε₂ under 2, or under 5 if that zero is sharp. The strongest peak of energy loss can lie far higher. Over 8 eV ε₁ often grazes zero, so the plasmon can be many eV wide, and another zero could have counted. Its energy hasn't been tested against measurement."], "structure": {"cell": {"a": 4.705, "c": 23.242}, "sites": [["Sc", "6c", 0, 0, 0.1302], ["Sc", "6c", 0, 0, 0.3826], ["Mg", "3a", 0, 0, 0], ["Pd", "3b", 0, 0, 0.5], ["Cu", "6c", 0, 0, 0.2604]], "relaxed_in": "r²SCAN", "starting_structure": "a calculated one from the Alexandria database"}, "values": {"unscreened_plasma_energy_of_free_electrons_eV": 3.88, "least_unscreened_plasma_energy_over_polarisations_eV": 3.35, "polarisation_of_plasmon_and_onset": "across c", "lowest_plasmon_eV": 12.74, "interband_onset_eV": null, "reflectance_percent": {"450 nm": 41, "550 nm": 47, "633 nm": 49, "650 nm": 49}, "permittivity_at_633_nm": {"ε1": -2.0, "ε2": 12}, "interband_ε2": {"0.5 eV": 76, "0.75 eV": 44, "1 eV": 22, "1.25 eV": 15, "1.5 eV": 12, "2 eV": 11, "3 eV": 8.3, "5 eV": 7.7}, "plasmonic_quality_−ε1/ε2_at_633_nm": 0.17, "colour_CIELAB": {"L*": 74, "a*": -1, "b*": 7, "C*": 7}, "sunlight_absorbed_by_an_opaque_piece_percent": 42, "daylight_through_a_10_nm_film_percent": 38, "width_of_hyperbolic_range_eV": 0.0, "absorption_of_a_small_sphere_in_water_um2_per_um3": {"400 to 700 nm": 24, "700 to 1350 nm": 8.4}, "mean_interband_ε2_from_800_to_2500_nm": 30}, "ground_state": {"method": "r²SCAN", "program": "dft", "energy_above_hull_meV_per_atom": 49, "magnetic_order": "none"}, "notes_on_the_results": {"notes": ["The free electrons' plasma energy is 3.88 eV (4.1 across c and 3.3 along c). The plasmon is given for light polarised across c, where the crystal conducts best. That polarisation's ε₁ first rises through zero at 2.71 eV, but with an ε₂ of 8.0 that is too damped to count as a plasmon. The lowest zero that is sharp, or has little loss, is the plasmon at 12.74 eV.", "Up to 8 eV, the mean ε₂ of the transitions between bands has local peaks of 9.0 at 5.4 eV and 7.9 at 6.6 eV. For light polarised across c, the ε₂ of the transitions between bands is already over 1 at 0.3 eV, the lowest energy that is looked at, so no onset is given. A clear window, in which it stays under 1 just above the plasmon, is looked for only where the plasmon lies under 5 eV.", "At 633 nm, depending on the polarisation, it reflects 48% across c and 50% along c, a contrast of 3 points by the unrounded values.", "The absorption of a small sphere of it in water has no strong, clear peak between 0.5 and 5 eV, but rises to 51 μm² per μm³ by 5 eV. The sphere's plasmon needs ε₁ near −3.5 and a small ε₂.", "From 2.72 eV to 3.70 eV, ε₁ is negative for one polarisation and positive for another, and that is the widest of several such stretches. But to count as hyperbolic it has to be larger in size than ε₂ in both, and no such range is 0.05 eV wide. Within that stretch it comes nearest at 2.91 eV, where ε is 1.2 + 7.8i across c and −1.4 + 9.1i along c."]}, "run_times": {"this_property": ["r²SCAN single point with independent-particle optics (8 atoms, 500 k-points, 125 bands, k·p interpolation between the k-points): 69 s on 4 vCPUs (AMD EPYC)."]}}